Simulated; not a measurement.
{"material": "amorphous SiO₂/largely crystalline HfO₂ with an oxide layer of 50% Sc and 50% Sr", "family": "dipole layers between amorphous silica and largely crystalline hafnia", "design": {"dopant": "Sr", "codopant": "Sc", "share": 50}, "added_cations_1e14_per_cm2": {"Sc": 3.63, "Sr": 3.63}, "method": "Learned potentials made this structure. NEP89 quenched the two films, and PET-MAD relaxed them, and then, with every mass set to 25 u, melted the middle of the stack at 5000 K, held it at 3200 K for 4.5 ps, cooled it to 1400 K in 9 ps and then to 100 K, and relaxed it. r²SCAN at 500 eV (PAW, Γ point, dipole correction) then relaxed it for up to 12 steps, towards 0.12 eV/Å. Atoms tagged 0 stayed where the potentials put them, and those tagged 2 moved as one body. The undoped stacks' and crystalline oxides' values were calculated beforehand in the DFT code, with the same PAW files. A threshold shift is the vacuum step of a blank, which is the same stack with a layer of HfO₂, less this stack's.", "check_against_measurements": "This method missed its check: for six elements, differences between mean shifts were 0.32 V off, where 0.25 was allowed and predicting no change gives 0.44. That supports a large change's direction, and not its size. The other quantities are unchecked. Measured with Sc alone, in other stacks: −0.05 V for a whole film of its oxide, with fixed charge taken out (Adachi et al., ECS Transactions 11(4), 157, 2007). Measured with Sr alone, in other stacks: the most negative of five caps of unknown dose (Kirsch et al., Applied Physics Letters, 2008), whose shifts were 0.25 to 0.6 V in size (Sivasubramani et al., VLSI Symposium 2007).", "limits": "There is no silicon channel, gate metal or fixed charge, and the layer was put at the interface by hand. The potentials have no explicit long-range electrostatics. PET-MAD's energies favour large dipoles more than r²SCAN's do, so it probably exaggerates differences between layers. The slab's free faces can set its gap. The melt's height is fixed by an assumed volume for each oxide, which the added thickness mostly repeats.", "note": "This is one small glass. Its step scatters from glass to glass by 0.6 to 1.2 V, depending on the layer, so only the mean of many is a prediction. A state's shares are as the DFT code divides it among the atoms, and another division would give other shares.", "zero_of_the_shifts": "The blank only adds HfO₂ to HfO₂, which should shift nothing, yet its vacuum step lies 0.26 ± 0.05 V from that of the stack with no layer, for an unknown cause. So the zero of these shifts is unsure by about that much, and those from the blank were mostly more negative than the measured ones.", "threshold_shift_of_all_cells_V": {"mean": -0.715, "standard_error": 0.079, "cells": 128, "mean_from_the_stack_with_no_layer": -0.45}, "r2SCAN": {"vacuum_step_hafnia_less_silica_eV": -0.855, "slab_gap_eV": 4.193, "highest_filled_state_shares": {"O": 0.96, "Si": 0.0, "Hf": 0.04, "Sc": 0.0, "Sr": 0.0}, "lowest_empty_state_shares": {"O": 0.58, "Si": 0.04, "Hf": 0.13, "Sc": 0.14, "Sr": 0.1}, "threshold_shift_V": -0.497, "largest_force_left_eV_per_angstrom": 0.097, "dopants": {"Sc": {"effective_coordination_number": 4.92, "oxygen_bond_angstrom": 2.065, "share_of_its_oxygens_on_Si": 0.53, "share_of_its_oxygens_on_Hf": 0.53}, "Sr": {"effective_coordination_number": 5.19, "oxygen_bond_angstrom": 2.529, "share_of_its_oxygens_on_Si": 0.71, "share_of_its_oxygens_on_Hf": 0.52}}, "Si_O_Si_bridges": 39, "oxygens_on_one_Si": 18, "O_O_bonds": 0}, "structure_from_the_learned_potentials": {"cell_angstrom": [10.5, 10.5, 29.0], "elements": "O O O O Si O O Si O Si O Si O O O O O Si Si O O Si Si Si O Si O O O Si O O O Si Si O O O Si O Si O O Si O Si O O Si O O O O O Si O O O O O O Si O Si Si O O O Si O O Si O O Hf O O O O O Hf O Hf Hf O O O Hf Hf O Hf Hf O O Hf Hf O O O O O O O O O Hf O O Hf Hf O O O O O O O Hf O O O Hf Hf Hf O Hf Hf O O O Hf O O O Hf O O O Hf O Hf O Hf O Sc O O Sr Sc Sr O O Sc O Sr O O O O Sr Sc O", "tags": "111010101100111010101010011111110101000001110000000000011001110011110001112212122212112122222111111122121221212212112121112111222212211221112122111111111111111111", "positions_angstrom": [[4.194, 5.952, 14.515], [7.879, 8.13, 9.897], [10.426, 8.552, 15.387], [5.884, 2.443, 5.603], [2.163, 0.349, 16.413], [0.564, 1.267, 5.518], [10.014, 2.231, 12.168], [8.22, 1.629, 8.403], [8.944, 5.884, 9.164], [4.312, 5.012, 10.49], [4.979, 0.571, 7.369], [3.121, 4.092, 7.786], [9.033, 10.339, 11.671], [0.526, 8.771, 10.038], [1.771, 5.225, 13.641], [8.508, 2.124, 5.364], [1.051, 8.689, 12.993], [9.2, 8.319, 5.981], [1.428, 7.86, 9.074], [8.0, 7.351, 5.375], [5.658, 1.067, 9.852], [5.835, 0.018, 8.622], [9.144, 0.938, 12.787], [1.862, 1.843, 8.881], [3.276, 1.653, 5.735], [4.464, 7.671, 9.184], [8.607, 2.139, 9.892], [3.299, 4.812, 9.233], [3.677, 3.455, 13.913], [3.38, 4.974, 13.505], [10.49, 4.032, 10.241], [3.681, 5.349, 11.928], [7.012, 6.582, 7.652], [10.301, 5.624, 9.984], [3.934, 6.487, 6.273], [2.972, 8.134, 9.753], [9.583, 1.3, 7.6], [5.411, 6.386, 5.579], [4.66, 1.943, 6.553], [0.157, 7.94, 5.331], [6.974, 6.236, 6.05], [10.143, 0.363, 14.045], [3.154, 1.764, 9.842], [10.022, 2.534, 10.561], [1.915, 0.639, 7.789], [9.534, 1.0, 5.997], [1.792, 3.168, 7.918], [2.84, 7.321, 5.414], [8.152, 7.243, 8.612], [7.395, 0.229, 8.215], [2.162, 9.77, 5.528], [4.149, 7.168, 7.715], [7.429, 4.682, 5.732], [3.195, 5.057, 6.498], [1.643, 8.293, 5.911], [4.274, 1.213, 12.077], [5.071, 6.437, 10.075], [9.048, 9.944, 5.73], [7.467, 2.858, 7.645], [2.018, 10.23, 14.874], [5.027, 3.533, 10.68], [6.172, 9.368, 16.258], [4.41, 3.12, 7.642], [1.981, 0.748, 6.144], [4.573, 1.942, 10.688], [0.687, 1.567, 9.953], [5.351, 9.036, 9.088], [0.854, 1.307, 16.525], [7.337, 3.072, 6.037], [9.196, 7.953, 7.584], [1.437, 8.235, 7.508], [0.642, 9.516, 14.325], [2.144, 9.661, 17.526], [0.469, 8.788, 19.989], [2.138, 0.686, 23.241], [0.386, 7.085, 23.665], [3.914, 3.527, 20.026], [2.142, 9.933, 21.656], [5.553, 3.726, 18.054], [5.639, 9.94, 21.653], [9.138, 0.687, 23.239], [5.639, 7.413, 21.854], [9.189, 10.196, 19.506], [5.638, 0.69, 23.237], [7.354, 6.082, 19.718], [7.45, 0.801, 19.779], [5.638, 2.163, 21.847], [8.631, 1.413, 15.67], [7.39, 8.527, 22.137], [7.389, 4.644, 23.61], [5.638, 5.939, 23.242], [0.39, 3.272, 22.139], [3.89, 4.644, 23.613], [9.716, 3.064, 15.319], [5.548, 6.67, 15.728], [7.287, 2.356, 18.4], [8.792, 6.164, 17.537], [0.289, 3.493, 20.028], [3.456, 1.342, 16.42], [3.629, 5.967, 19.3], [0.389, 4.642, 23.61], [9.139, 7.408, 21.844], [0.469, 5.91, 19.251], [7.392, 7.087, 23.664], [9.904, 5.809, 14.972], [7.39, 3.277, 22.136], [2.139, 7.405, 21.851], [9.003, 8.853, 18.091], [3.888, 8.525, 22.141], [9.154, 4.99, 19.528], [7.389, 9.894, 23.612], [0.387, 9.892, 23.607], [7.456, 3.551, 19.997], [2.139, 2.155, 21.849], [8.968, 7.75, 13.123], [3.92, 8.905, 20.014], [3.887, 7.085, 23.669], [5.43, 5.136, 19.475], [9.14, 2.158, 21.849], [7.265, 8.775, 20.03], [5.65, 1.223, 18.121], [2.088, 4.762, 19.585], [3.888, 3.276, 22.138], [7.417, 7.59, 18.34], [3.614, 0.884, 19.485], [2.166, 9.932, 19.593], [2.138, 5.936, 23.242], [5.638, 4.691, 21.655], [3.888, 1.835, 23.665], [3.89, 9.894, 23.614], [3.972, 2.394, 18.227], [7.388, 1.837, 23.662], [9.136, 9.936, 21.654], [9.127, 3.687, 17.971], [5.576, 10.231, 19.574], [9.14, 4.685, 21.653], [0.389, 1.834, 23.668], [8.9, 1.134, 17.7], [8.644, 4.598, 16.096], [2.119, 3.404, 18.028], [9.138, 5.938, 23.236], [7.348, 2.839, 16.218], [0.39, 8.522, 22.136], [2.141, 4.684, 21.657], [9.304, 8.44, 11.23], [1.047, 6.276, 9.158], [6.826, 0.194, 15.68], [1.394, 2.785, 14.448], [8.695, 7.402, 14.949], [5.346, 1.755, 14.256], [5.959, 9.192, 17.871], [7.206, 5.714, 15.135], [0.272, 2.339, 18.237], [7.237, 8.097, 16.142], [0.492, 7.647, 17.636], [0.48, 0.757, 19.399], [10.277, 6.364, 11.416], [7.905, 1.468, 13.643], [4.967, 8.641, 15.463], [2.282, 10.059, 11.312], [0.376, 6.602, 13.287], [5.742, 6.4, 17.674]]}, "structure_after_r2SCAN": {"cell_angstrom": [10.5, 10.5, 29.0], "elements": "O O O O Si O O Si O Si O Si O O O O O Si Si O O Si Si Si O Si O O O Si O O O Si Si O O O Si O Si O O Si O Si O O Si O O O O O Si O O O O O O Si O Si Si O O O Si O O Si O O Hf O O O O O Hf O Hf Hf O O O Hf Hf O Hf Hf O O Hf Hf O O O O O O O O O Hf O O Hf Hf O O O O O O O Hf O O O Hf Hf Hf O Hf Hf O O O Hf O O O Hf O O O Hf O Hf O Hf O Sc O O Sr Sc Sr O O Sc O Sr O O O O Sr Sc O", "tags": "111010101100111010101010011111110101000001110000000000011001110011110001112212122212112122222111111122121221212212112121112111222212211221112122111111111111111111", "positions_angstrom": [[3.644, 6.312, 14.337], [7.841, 8.177, 9.842], [10.049, 8.593, 15.14], [5.884, 2.443, 5.603], [1.368, 0.718, 16.274], [0.564, 1.267, 5.518], [9.849, 2.266, 12.18], [8.22, 1.629, 8.403], [8.92, 5.884, 9.155], [4.191, 5.071, 10.49], [4.979, 0.571, 7.369], [3.121, 4.092, 7.786], [8.523, 10.564, 11.575], [0.505, 8.959, 9.994], [1.31, 5.509, 13.501], [8.508, 2.124, 5.364], [0.52, 9.062, 12.785], [9.2, 8.319, 5.981], [1.387, 7.966, 9.099], [8.0, 7.351, 5.375], [5.65, 1.106, 9.84], [5.835, 0.018, 8.622], [8.682, 1.159, 12.688], [1.862, 1.843, 8.881], [3.276, 1.653, 5.735], [4.422, 7.704, 9.186], [8.619, 2.243, 9.847], [3.249, 4.85, 9.198], [3.185, 3.737, 13.871], [2.91, 5.231, 13.374], [10.449, 4.173, 10.429], [3.37, 5.449, 11.817], [7.012, 6.582, 7.652], [10.224, 5.754, 10.084], [3.934, 6.487, 6.273], [2.944, 8.209, 9.746], [9.583, 1.3, 7.6], [5.411, 6.386, 5.579], [4.66, 1.943, 6.553], [0.157, 7.94, 5.331], [6.974, 6.236, 6.05], [9.407, 0.444, 14.051], [3.163, 1.745, 9.808], [9.995, 2.642, 10.588], [1.915, 0.639, 7.789], [9.534, 1.0, 5.997], [1.792, 3.168, 7.918], [2.84, 7.321, 5.414], [8.152, 7.243, 8.612], [7.395, 0.229, 8.215], [2.162, 9.77, 5.528], [4.149, 7.168, 7.715], [7.429, 4.682, 5.732], [3.195, 5.057, 6.498], [1.643, 8.293, 5.911], [4.215, 1.305, 12.068], [4.996, 6.477, 10.113], [9.048, 9.944, 5.73], [7.467, 2.858, 7.645], [1.377, 10.58, 14.738], [4.927, 3.605, 10.728], [5.584, 9.798, 16.025], [4.41, 3.12, 7.642], [1.981, 0.748, 6.144], [4.554, 1.983, 10.668], [0.69, 1.699, 9.99], [5.336, 9.049, 9.083], [-0.043, 1.536, 16.349], [7.337, 3.072, 6.037], [9.196, 7.953, 7.584], [1.437, 8.235, 7.508], [0.08, 9.758, 14.172], [1.412, 10.051, 17.391], [-0.308, 9.294, 19.818], [1.364, 1.205, 23.059], [-0.388, 7.604, 23.483], [3.152, 4.012, 19.827], [1.368, 10.452, 21.475], [4.8, 4.185, 17.831], [4.865, 10.459, 21.471], [8.363, 1.206, 23.057], [4.864, 7.932, 21.672], [8.438, 10.68, 19.326], [4.864, 1.209, 23.056], [6.612, 6.574, 19.541], [6.656, 1.283, 19.595], [4.864, 2.682, 21.666], [8.193, 1.752, 15.576], [6.615, 9.046, 21.955], [6.615, 5.163, 23.428], [4.864, 6.458, 23.06], [-0.384, 3.791, 21.957], [3.116, 5.163, 23.432], [9.175, 3.459, 15.312], [4.944, 7.116, 15.533], [6.518, 2.805, 18.206], [8.092, 6.609, 17.357], [-0.466, 3.968, 19.847], [2.546, 1.83, 16.312], [2.884, 6.429, 19.074], [-0.386, 5.161, 23.428], [8.365, 7.927, 21.662], [-0.286, 6.384, 19.146], [6.617, 7.606, 23.482], [9.277, 6.067, 14.829], [6.615, 3.796, 21.954], [1.364, 7.924, 21.669], [8.296, 9.33, 17.896], [3.113, 9.044, 21.959], [8.393, 5.47, 19.367], [6.615, 10.414, 23.43], [-0.387, 10.411, 23.426], [6.639, 4.044, 19.799], [1.364, 2.674, 21.667], [8.528, 8.013, 12.98], [3.168, 9.397, 19.829], [3.112, 7.604, 23.487], [4.699, 5.594, 19.272], [8.366, 2.677, 21.667], [6.513, 9.264, 19.827], [4.869, 1.672, 17.893], [1.344, 5.24, 19.405], [3.114, 3.795, 21.957], [6.716, 8.059, 18.151], [2.843, 1.376, 19.298], [1.411, 10.433, 19.441], [1.364, 6.455, 23.06], [4.864, 5.21, 21.473], [3.114, 2.354, 23.483], [3.116, 10.413, 23.432], [3.204, 2.869, 18.042], [6.613, 2.356, 23.48], [8.362, 10.455, 21.472], [8.358, 4.133, 17.849], [4.824, 10.681, 19.357], [8.365, 5.204, 21.471], [-0.386, 2.353, 23.486], [8.187, 1.597, 17.627], [7.971, 4.953, 15.96], [1.334, 3.886, 17.812], [8.364, 6.457, 23.054], [6.751, 3.205, 15.999], [-0.385, 9.041, 21.954], [1.367, 5.203, 21.476], [9.186, 8.721, 11.18], [0.998, 6.395, 9.295], [6.335, 0.594, 15.507], [0.896, 3.216, 14.484], [8.081, 7.684, 14.767], [5.068, 2.278, 14.137], [5.284, 9.648, 17.628], [6.58, 6.111, 14.951], [-0.479, 2.821, 18.089], [6.635, 8.508, 15.938], [-0.204, 8.086, 17.545], [-0.251, 1.251, 19.246], [10.039, 6.624, 11.424], [7.52, 1.924, 13.476], [4.397, 9.093, 15.176], [2.293, 10.118, 11.409], [-0.102, 6.912, 13.355], [5.045, 6.856, 17.474]]}, "run_times": ["melt and quench of 2 cells with the learned potential PET-MAD, 64 runs (162 atoms): 1,805 to 4,701 s each on 4 vCPUs (AMD EPYC, Intel Xeon).", "r²SCAN relaxation, 128 runs (162 atoms): 118 to 1,779 s each on 16 vCPUs (AMD EPYC, Intel Xeon).", "HSE06 single point, 4 runs (162 atoms): 430 to 992 s each on 16 vCPUs (AMD EPYC, Intel Xeon)."]}